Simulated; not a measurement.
{"material": "LuNiPb", "space_group": "P-62m (189)", "method": "Plane-wave PAW DFT in our DFT code, on a perfect, fully ordered crystal, which may really be disordered, or stable only at another pressure or temperature. The main method, r²SCAN, relaxed it at 0 K within its space group, and searched its primitive cell for a lower electronic or magnetic state. Its Fermi surface is in r²SCAN, PBEsol, LAK (the meta-GGA of Lebeda, Aschebrock and Kümmel), HSE06 and r²SCAN with spin–orbit coupling, all from that structure and any moments, with no further search. Spin–orbit coupling is left out unless it's named. The interpolated bands were cut into sheets at a row of energies, for a thermal mean at 295 K, and Chambers's formula was summed over the electrons' semiclassical orbits on them, without magnetic breakdown. Except in any section on phonons, the scattering isn't calculated. Every state is assumed to have either the same mean free path λ or the same relaxation time, whose size then cancels from the weak-field Hall coefficient.", "definitions": "The Hall tensor R is that of E = (R B) × J, and is negative for electrons. Its mean is a third of its trace. The Hall density is 1/|eR|, from that mean, and counts the carriers only for a single round pocket. ρλ is the resistivity times an equal path, and its mean is that of the mean conductivity. The Hall mobility is the size of the mean R over the mean resistivity, so in an anisotropic metal it mixes directions. It's left out where the anisotropy is extreme, or puts it above the mobility for every choice of axes. The ballistic conductance is per area of the named plane. x lies along a, y in the plane of a and b, and z at right angles to both.", "tests": "Our tests, as shares of a Hall tensor's largest component (or of 0.5e-10 m³/C, if that is more), for assumed scattering: in the main method, finer meshes and sheets moved about 4,000 metals' tensors at 0 K by a median 0.3%, about one in 100 by over 10%, and the worst by 56%. Our own sum over the triangles stands in for the orbits where the usual sheets failed, where ρλ differs over tenfold between directions, or where the tensors at 0 and 295 K lie very far apart. In PBEsol, VASP with BoltzTraP2 repeated 131 cells of up to 8 atoms within a median 2.5% for equal paths and 5% for equal times, though a tenth were over about 20% off, and the worst 73%. The finer settings moved the mean transverse magnetoresistance at 100 T nm by a median 0.3% of itself and up to 20%, where it's over 0.001%. HSE06's k-mesh is twice as coarse as the others', and neither it nor the phonons' meshes were tested.", "lab_check": "Our Hall coefficients missed their lab check, which was fixed beforehand for equal paths. In 15 nonmagnetic compounds at room temperature, two of them silicides and none an aluminide, the main method's differed from the measured ones by a median 59%, with one sign wrong, and 5 of 14 elements' signs were wrong too. For equal times the compounds' differed by 57%, with no sign wrong. With the phonons' own scattering they differed by 39%, with no sign wrong, in the 14 that gave a value. Most of the measurements are of films or were read off figures, and three doubtful ones were left out. Other studies of three of our worst misses, which we looked for only afterwards, differ from those used by up to tenfold and lie nearer to ours, so these figures may overstate our errors up to twofold.", "doubts": ["Some of these results are doubtful; see the notes after them."], "with_the_phonons'_scattering": "Its phonons weren't calculated, so its stability is unchecked too.", "Hall_coefficient_at_295_K_for_assumed_scattering_1e-10_m3_C": {"r²SCAN": {"equal_mean_free_paths": {"field along a": 1.77, "field along c": 33.0, "mean": 12.2}, "equal_relaxation_times": {"field along a": 2.43, "field along c": 45.0, "mean": 16.6}}, "PBEsol": {"equal_mean_free_paths": {"field along a": 0.937, "field along c": 27.1, "mean": 9.64}, "equal_relaxation_times": {"field along a": 1.7, "field along c": 36.8, "mean": 13.4}}, "LAK": {"equal_mean_free_paths": {"field along a": 2.12, "field along c": 39.4, "mean": 14.6}, "equal_relaxation_times": {"field along a": 2.99, "field along c": 52.7, "mean": 19.6}}, "HSE06": {"equal_mean_free_paths": {"field along a": 1.06, "field along c": 34.3, "mean": 12.1}, "equal_relaxation_times": {"field along a": 1.38, "field along c": 43.2, "mean": 15.3}}, "r²SCAN with spin–orbit coupling": {"equal_mean_free_paths": {"field along a": 0.676, "field along c": 30.1, "mean": 10.5}, "equal_relaxation_times": {"field along a": -0.645, "field along c": 30.6, "mean": 9.76}}}, "its_mean_for_equal_paths": {"sign": "All 5 methods with a value have it positive, though they share that assumption.", "range_across_methods_1e-10_m3_C": 4.96, "as_percent_of_their_mean_size": 42.0}, "from_that_mean": {"r²SCAN": {"sign": "as of holes", "Hall_density_1e22_per_cm3": 0.513, "Hall_density_per_atom": 0.101, "Hall_mobility_for_each_nm_of_path_cm2_V_s": 5.3}, "PBEsol": {"sign": "as of holes", "Hall_density_1e22_per_cm3": 0.647, "Hall_density_per_atom": 0.128, "Hall_mobility_for_each_nm_of_path_cm2_V_s": 4.28}, "LAK": {"sign": "as of holes", "Hall_density_1e22_per_cm3": 0.429, "Hall_density_per_atom": 0.0849, "Hall_mobility_for_each_nm_of_path_cm2_V_s": 6.21}, "HSE06": {"sign": "as of holes", "Hall_density_1e22_per_cm3": 0.515, "Hall_density_per_atom": 0.102, "Hall_mobility_for_each_nm_of_path_cm2_V_s": 5.22}, "r²SCAN with spin–orbit coupling": {"sign": "as of holes", "Hall_density_1e22_per_cm3": 0.596, "Hall_density_per_atom": 0.118, "Hall_mobility_for_each_nm_of_path_cm2_V_s": 4.23}}, "by_band_in_r²SCAN_for_equal_paths": {"about": "The bands near the Fermi level, upwards in energy, but for those with next to no part. Two that a screw axis sticks together on a face of the zone count as one.", "bands": [{"percent_of_the_conductivity": 2.8, "part_of_the_mean_Hall_coefficient_1e-10_m3_C": 3.27}, {"percent_of_the_conductivity": 12.1, "part_of_the_mean_Hall_coefficient_1e-10_m3_C": 6.81}, {"percent_of_the_conductivity": 28.3, "part_of_the_mean_Hall_coefficient_1e-10_m3_C": 1.86}, {"percent_of_the_conductivity": 28.3, "part_of_the_mean_Hall_coefficient_1e-10_m3_C": 1.6}, {"percent_of_the_conductivity": 28.5, "part_of_the_mean_Hall_coefficient_1e-10_m3_C": -1.37}]}, "magnetoresistance": {"about": "The rise of the resistivity in a field, in % and to no finer than 0.001, for equal paths. It depends only on the field times the path. A mean is over fields and currents along x, y and z. These values have no lab check.", "transverse_mean": {"r²SCAN": {"100 T nm": 1.2, "1000 T nm": 39.0}, "PBEsol": {"100 T nm": 1.1, "1000 T nm": 37.0}, "LAK": {"100 T nm": 1.3, "1000 T nm": 40.0}, "HSE06": {"100 T nm": 1.3, "1000 T nm": 38.0}, "r²SCAN with spin–orbit coupling": {"100 T nm": 0.93, "1000 T nm": 35.0}}, "longitudinal_mean": {"r²SCAN": {"100 T nm": 0.56, "1000 T nm": 15.0}, "PBEsol": {"100 T nm": 0.5, "1000 T nm": 14.0}, "LAK": {"100 T nm": 0.6, "1000 T nm": 15.0}, "HSE06": {"100 T nm": 0.61, "1000 T nm": 15.0}, "r²SCAN with spin–orbit coupling": {"100 T nm": 0.31, "1000 T nm": 14.0}}, "in_r²SCAN_at_100_T_nm": {"field along x": {"current along x": 0.84, "current along y": 2.3, "current along z": 0.41}, "field along y": {"current along x": 2.3, "current along y": 0.83, "current along z": 0.41}, "field along z": {"current along x": 0.94, "current along y": 0.94, "current along z": 0.025}}}, "Fermi_surface": {"r²SCAN": {"rho_lambda_1e-16_ohm_m2": {"along a": 54.3, "along c": 10.6, "mean": 22.9}, "mean_speed_1e5_m_s": 5.12, "ballistic_conductance_1e15_S_m2": {"(0001)": 0.519, "(10-10)": 0.174, "(11-20)": 0.17, "(10-11)": 0.469}}, "PBEsol": {"rho_lambda_1e-16_ohm_m2": {"along a": 47.6, "along c": 11.0, "mean": 22.5}, "mean_speed_1e5_m_s": 4.79, "ballistic_conductance_1e15_S_m2": {"(0001)": 0.514, "(10-10)": 0.191, "(11-20)": 0.187, "(10-11)": 0.465}}, "LAK": {"rho_lambda_1e-16_ohm_m2": {"along a": 60.6, "along c": 10.5, "mean": 23.4}, "mean_speed_1e5_m_s": 5.23, "ballistic_conductance_1e15_S_m2": {"(0001)": 0.518, "(10-10)": 0.159, "(11-20)": 0.155, "(10-11)": 0.467}}, "HSE06": {"rho_lambda_1e-16_ohm_m2": {"along a": 54.2, "along c": 10.8, "mean": 23.2}, "mean_speed_1e5_m_s": 6.27, "ballistic_conductance_1e15_S_m2": {"(0001)": 0.512, "(10-10)": 0.172, "(11-20)": 0.168, "(10-11)": 0.462}}, "r²SCAN with spin–orbit coupling": {"rho_lambda_1e-16_ohm_m2": {"along a": 63.7, "along c": 11.1, "mean": 24.7}, "mean_speed_1e5_m_s": 4.72, "ballistic_conductance_1e15_S_m2": {"(0001)": 0.504, "(10-10)": 0.162, "(11-20)": 0.159, "(10-11)": 0.443}}}, "at_0_K": {"Hall_coefficient_1e-10_m3_C": {"r²SCAN": {"equal_mean_free_paths": {"field along a": 1.98, "field along c": 32.6, "mean": 12.2}, "equal_relaxation_times": {"field along a": 2.46, "field along c": 45.8, "mean": 16.9}}}, "largest_change_of_a_component_with_finer_meshes_and_sheets_in_r²SCAN": {"equal_mean_free_paths": {"1e-10_m3_C": 0.21, "percent_of_the_largest_component": 0.6}, "equal_relaxation_times": {"1e-10_m3_C": 0.33, "percent_of_the_largest_component": 0.7}}}, "copper_calculated_likewise": {"Hall_coefficient_at_295_K_1e-10_m3_C": {"with_the_phonons'_scattering": {"r²SCAN": -0.399, "PBEsol": -0.389, "RPBE": -0.477}, "equal_mean_free_paths": {"r²SCAN": -0.357, "PBEsol": -0.358, "LAK": -0.35, "HSE06": -0.375}, "equal_relaxation_times": {"r²SCAN": -0.452, "PBEsol": -0.453, "LAK": -0.444, "HSE06": -0.472}}, "transverse_magnetoresistance_at_100_T_nm_percent": {"r²SCAN": 0.027, "PBEsol": 0.027, "LAK": 0.027, "HSE06": 0.028}}, "structure_in_r²SCAN": {"conventional_cell": {"lengths_A": [7.4185, 7.4185, 3.7373], "angles_deg": [90.0, 90.0, 120.0]}, "primitive_vectors_A": [[7.4185, 0.0, 0.0], [-3.7093, 6.4246, 0.0], [0.0, 0.0, 3.7373]], "fractional_sites": [["Lu", 0.3994, 0.0, 0.0], ["Lu", 0.0, 0.3994, 0.0], ["Lu", 0.6006, 0.6006, 0.0], ["Ni", 0.0, 0.0, 0.0], ["Ni", 0.3333, 0.6667, 0.5], ["Ni", 0.6667, 0.3333, 0.5], ["Pb", 0.7322, 0.0, 0.5], ["Pb", 0.0, 0.7322, 0.5], ["Pb", 0.2678, 0.2678, 0.5]]}, "notes_on_the_results": {"doubts": ["In HSE06 the program warned of a possible lower state, with a gap or unpaired spins, though true metals can get that warning too. None was searched for.", "In r²SCAN its ρλ differs 5.1-fold between directions, so a polycrystal's Hall coefficient can lie far from this mean."]}, "run_times": ["r²SCAN relaxation of the crystal, with a search for lower electronic states, in our DFT code (9 atoms): 124 s on 32 vCPUs (AMD EPYC).", "r²SCAN Fermi sheets at 295 K, with their orbits in a magnetic field, in our DFT code (9 atoms): 199 s on 16 vCPUs (Intel Xeon).", "r²SCAN Fermi sheets at 0 K, with their orbits in a magnetic field, in our DFT code, 2 runs (9 atoms): 34 to 83 s each on 16 vCPUs (Intel Xeon).", "PBEsol Fermi sheets at 295 K, with their orbits in a magnetic field, in our DFT code (9 atoms): 174 s on 16 vCPUs (Intel Xeon).", "LAK Fermi sheets at 295 K, with their orbits in a magnetic field, in our DFT code (9 atoms): 128 s on 16 vCPUs (Intel Xeon).", "HSE06 Fermi sheets at 295 K, with their orbits in a magnetic field, in our DFT code (9 atoms): 253 s on 16 vCPUs (Intel Xeon).", "r²SCAN with spin–orbit coupling Fermi sheets at 295 K, with their orbits in a magnetic field, in our DFT code (9 atoms): 268 s on 16 vCPUs (Intel Xeon)."]}